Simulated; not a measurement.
{"formula": "Mg4MnNb3N8", "space_group": "R-3m", "property": "plasma frequency and Fermi velocity", "method": {"name": "r²SCAN", "program": "The DFT code and BoltzTraP2 26.3.1", "known_error": "In our tests on 28 metals, its plasma frequencies missed the measured ones by 13% in the median and were mostly too high, most of all in the magnets Fe and FeSn, at 1.7 and 2.6 times the measured."}, "notes": ["BoltzTraP2 interpolated the bands from 344 irreducible k-points. The sums over the Fermi surface are at 300 K, without spin–orbit coupling. The plasma frequency is Drude's, unscreened. All electrons are taken to have one mean free path λ, which isn't calculated. Correlations that make electrons heavier are left out.", "These are the figures of the magnetic order that is given, and can change much with that order.", "The remaining notes are on the crystal's structure and ground state.", "r²SCAN can give a metal moments that are too large, or that the real one lacks, and can choose the wrong order."], "caution": "The crystal's structure or ground state is in some doubt; see the notes after the results.", "values": {"plasma_frequency_eV": 3.6, "rms_fermi_velocity_1e5_m_per_s": 3.81, "resistivity_times_mean_free_path_1e-16_ohm_m2": 15.7, "lowest_plasma_frequency_eV": 2.55, "highest_plasma_frequency_eV": 4.02, "resistivity_times_mean_free_path_along_best_axis_1e-16_ohm_m2": 12.6, "resistivity_times_mean_free_path_along_worst_axis_1e-16_ohm_m2": 30.9, "spin_polarisation_of_current_percent": -10}, "structure": {"cell": {"a": 6.141, "c": 15.227}, "sites": [["Mg", "3a", 0, 0, 0], ["Mg", "9e", 0.5, 0, 0], ["Mn", "3b", 0, 0, 0.5], ["Nb", "9d", 0.5, 0, 0.5], ["N", "6c", 0, 0, 0.2472], ["N", "18h", 0.1693, 0.8307, 0.5791]], "relaxed_in": "r²SCAN", "starting_structure": "a calculated one from the Alexandria database"}, "ground_state": {"method": "r²SCAN", "program": "dft", "energy_above_hull_meV_per_atom": 77, "magnetic_order": "ferromagnetic"}, "notes_on_the_results": {"notes": ["The plasma frequency is 4.02 eV in the ab plane and 2.55 along c, with a root mean square of 3.60.", "The resistivity times λ is 12.6 × 10⁻¹⁶ Ω m² in the ab plane and 30.9 along c, with a harmonic mean of 15.7.", "The mean plasma frequency is 2.41 eV for the majority spin and 2.67 eV for the minority spin, which add in squares. In these sums the two spins have 0.24 and 0.11 states per eV and atom, with root-mean-square velocities of 3.07 and 5.08 × 10⁵ m/s. With one relaxation time, the current's spin polarisation is 10%, in favour of the minority spin.", "The remaining notes are on the crystal's structure and ground state.", "Without a U, r²SCAN may turn an insulating nitride with moments into a metal: in our tests HSE06 opened a gap of over 0.3 eV in 12 of 40 such metals."]}, "run_times": {"this_property": ["r²SCAN single point with band energies, 5 runs (16 atoms, 12×12×12 k-mesh, spin-polarised): from 22 s (bands at 49 k-points) to 85 s (bands at 320 k-points) on 16 vCPUs, summing to 4.7 min.", "BoltzTraP2, band interpolation and Boltzmann transport, 3 runs (16 atoms, 8 bands): from 5 s (49 irreducible k-points) to 5 s (344 irreducible k-points) on 4 vCPUs (AMD EPYC), summing to 15 s.", "Together these used 76 vCPU-minutes."]}}